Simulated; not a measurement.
{"formula": "MgRhAu2", "space_group": "I4/mmm", "property": "plasma frequency and Fermi velocity", "method": {"name": "r²SCAN", "program": "The DFT code and BoltzTraP2 26.3.1", "known_error": "In our tests on 28 metals, its plasma frequencies missed the measured ones by 13% in the median and were mostly too high, most of all in the magnets Fe and FeSn, at 1.7 and 2.6 times the measured."}, "notes": ["BoltzTraP2 interpolated the bands from 301 irreducible k-points. The sums over the Fermi surface are at 300 K, without spin–orbit coupling. The plasma frequency is Drude's, unscreened. All electrons are taken to have one mean free path λ, which isn't calculated. Correlations that make electrons heavier are left out."], "values": {"plasma_frequency_eV": 4.72, "rms_fermi_velocity_1e5_m_per_s": 4.32, "resistivity_times_mean_free_path_1e-16_ohm_m2": 11.5, "lowest_plasma_frequency_eV": 4.7, "highest_plasma_frequency_eV": 4.75, "resistivity_times_mean_free_path_along_best_axis_1e-16_ohm_m2": 10.4, "resistivity_times_mean_free_path_along_worst_axis_1e-16_ohm_m2": 12.2}, "structure": {"cell": {"a": 4.101, "c": 7.75}, "sites": [["Mg", "2a", 0, 0, 0], ["Rh", "2b", 0, 0, 0.5], ["Au", "4d", 0, 0.5, 0.25]], "relaxed_in": "r²SCAN", "starting_structure": "a calculated one from the Alexandria database"}, "ground_state": {"method": "r²SCAN", "program": "dft", "energy_above_hull_meV_per_atom": 101, "magnetic_order": "none"}, "notes_on_the_results": {"notes": ["The plasma frequency is 4.70 eV in the ab plane and 4.75 along c, with a root mean square of 4.72. On their own k-mesh, these sums have 0.74 states per eV and atom at the Fermi level.", "The resistivity times λ is 12.2 × 10⁻¹⁶ Ω m² in the ab plane and 10.4 along c, with a harmonic mean of 11.5."]}, "run_times": {"this_property": ["r²SCAN single point with band energies, 3 runs (4 atoms, 800 k-points): from 13 s (bands at 105 k-points) to 21 s (bands at 320 k-points) on 4 vCPUs (Intel Xeon), summing to 54 s.", "BoltzTraP2, band interpolation and Boltzmann transport, 2 runs (4 atoms, 5 bands): 9 s (301 irreducible k-points) and 10 s (105 irreducible k-points) on 4 vCPUs (AMD EPYC).", "Together these used 4.9 vCPU-minutes."]}}